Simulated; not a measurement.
{"formula": "Pd2PtAg2", "space_group": "R-3m", "property": "orbital make-up of the electronic states", "method": {"name": "r²SCAN, with Löwdin's projections of the states", "program": "our DFT code", "known_error": "In our tests on 61 crystals, our DFT code and VASP agreed within 0.05 eV on a centre and 1 point on a share nine times in ten, but another choice of orbitals often changes a share by 10 to 60% of itself, and typically moves a centre by 0.1 eV, or by 0.3 for an early metal's d and 0.7 for a metal's p."}, "notes": ["Our DFT code projects the states on free atoms' orbitals, made orthogonal by Löwdin's method, and our own script averages over energy, so counts and shares are approximate.", "A shell's centre is the mean energy of the middle 80% of its filled states, over all its element's atoms, and its marks are the means around their 10% and 90% points. Its count includes its share of the bonds, so a formally empty shell has one too.", "Energies are from the Fermi level, and states are counted down to −12 eV. A shell may have gaps between its marks, so its centre is a mean and needn't be a level. Weight in a distant band can pull a mark far out, and the centre too.", "Densities of states are of both spins, and are converged to about 5%, except beside narrow peaks and in dips. Those at the Fermi level are averaged over about 0.1 eV, so beside a steep edge they take in its tail.", "The rest of the states lies in shells that aren't named, such as most elements' outer s, or in no orbital, as between the atoms. Most metals' empty p shells aren't projected on, so their neighbours' counts and shares take in part of that weight.", "These states are calculated without spin–orbit coupling, which would split Pt 5d."], "caution": "The crystal's structure or ground state is in some doubt; see the notes after the results.", "structure": {"cell": {"a": 2.802, "c": 34.822}, "sites": [["Pd", "6c", 0, 0, 0.3987], ["Pt", "3a", 0, 0, 0], ["Ag", "6c", 0, 0, 0.2015]], "relaxed_in": "r²SCAN", "starting_structure": "a calculated one from the Alexandria database"}, "values": {"filled_shells": {"Pd 4d": {"electrons_per_atom": 9.3, "centre_eV": -2.36, "lower_mark_eV": -4.7, "upper_mark_eV": -0.6}, "Pt 5d": {"electrons_per_atom": 8.9, "centre_eV": -3.01, "lower_mark_eV": -5.3, "upper_mark_eV": -0.5}, "Ag 4d": {"electrons_per_atom": 9.9, "centre_eV": -4.66, "lower_mark_eV": -6.1, "upper_mark_eV": -3.0}}, "states_at_the_fermi_level_per_eV_per_atom": 0.74, "mean_states_per_eV_per_atom_in_ranges_from_the_fermi_level": {"−1.5 to 0 eV": 1.22, "−0.3 to 0 eV": 1.09, "0 to 0.3 eV": 0.69, "0 to 1.5 eV": 0.36}, "shares_at_the_fermi_level_percent": {"Pd 4d": 51, "Pt 5d": 33, "Ag 4d": 2, "the rest": 13}, "states_at_the_fermi_level_per_eV_per_atom_of_its_element": {"Pd 4d": 0.94, "Pt 5d": 1.23, "Ag 4d": 0.041}}, "ground_state": {"method": "r²SCAN", "program": "our DFT code", "energy_above_hull_meV_per_atom": 41, "magnetic_order": "ferromagnetic", "kind_of_order_is_decided_in_this_method": false}, "notes_on_the_results": {"notes": ["Within 1.5 eV of the Fermi level the density of states, per eV and atom and averaged over about 0.1 eV, is highest (1.55) at the lower end of that range. Within 1.5 eV of the Fermi level it is lowest (0.26) at +1.45 eV.", "The remaining notes are on the crystal's structure and ground state.", "The magnetic order is undecided, since the lowest states are too close to rank with confidence. DFT often gives a metal weak moments that the real one lacks, so this one's may not be real.", "Spin–orbit coupling takes the ground state's density of states at the Fermi level from 0.74 to 0.91 per eV per atom. So large a change may come from a sharp peak, and is then unreliable.", "Spin–orbit coupling takes the ground state's largest spin moment from 0.32 to 0.19 μB."]}, "run_times": {"this_property": ["Our DFT code, r²SCAN single point with density of states (5 atoms, 15×15×15 k-mesh, 27×27×27 k-mesh for the density of states, spin-polarised): 72 s on 16 vCPUs (AMD EPYC)."]}}